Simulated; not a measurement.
{"formula": "LuBi", "space_group": "Fm-3m", "property": "band gap", "method": {"name": "HSE06, without phonons or spin–orbit coupling, but for the values that name the coupling", "program": "dft", "known_error": "In our tests HSE06 closed several narrow gaps, of up to 0.3 eV, and an optical one of 0.75 eV. A zero can also be false where the real crystal has a lower symmetry."}, "structure": {"cell": {"a": 6.168}, "sites": [["Lu", "4a", 0, 0, 0], ["Bi", "4b", 0.5, 0.5, 0.5]], "relaxed_in": "r²SCAN+rVV10", "starting_structure": "a calculated one from the Materials Project"}, "values": {"band_gap_eV": 0.0, "band_gap_with_spin_orbit_eV": 0.0}, "measured": ["Measured: band gap 0 eV (metallic, no gap)."], "ground_state": {"method": "r²SCAN+rVV10", "program": "dft", "energy_above_hull_meV_per_atom": 0, "band_gap_eV": 0.0, "band_gap_with_spin_orbit_eV": 0.0, "magnetic_order": "none"}, "notes_on_the_results": {"notes": ["When HSE06 is made self-consistent with spin–orbit coupling, there is still no gap.", "The remaining notes are on the crystal's structure and ground state.", "Spin–orbit coupling takes the ground state's density of states at the Fermi level from 0.11 to 0.14 per eV per atom."]}, "run_times": {"this_property": ["HSE06 single point with band energies (2 atoms, 6×6×6 k-mesh, bands at 1 k-point): 10 s on 16 vCPUs (AMD EPYC).", "r²SCAN+SOC single point with band energies (2 atoms, 432 k-points, with a search for the band edges over many further k-points): 8 s on 4 vCPUs (AMD EPYC).", "HSE06+SOC single point (2 atoms, 6×6×6 k-mesh): 26 s on 16 vCPUs (AMD EPYC).", "r²SCAN single point, 2 runs (2 atoms): 5 s (6×6×6 k-mesh) and 6 s (15×15×15 k-mesh) on 4 vCPUs (AMD EPYC).", "r²SCAN single point with band energies (2 atoms, 9×9×9 k-mesh, bands at 132 k-points): 6 s on 4 vCPUs (AMD EPYC).", "Together these used 11 vCPU-minutes."]}}